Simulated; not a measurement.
{"material": "A free film of polar orthorhombic (Pca2₁) Hf0.5Zr0.5O2 with (001) faces, 6 layers of cations thick, in a 1×2 cell, at its crystal's own lattice, with 2 × (OH⁻ added on the polarisation's positive face and H⁺ added on its negative one) in the cell, doped with 1 × (2 Y for Hf and 1 O vacancy) in the cell", "series": ["A free film of a compound in the phase polar orthorhombic (Pca2₁) with (001) faces, 6 layers of cations thick, in a 1×2 cell, at its crystal's own lattice, with 2 × (OH⁻ added on the polarisation's positive face and H⁺ added on its negative one) in the cell, doped with 1 × (2 Y for the host's cation and 1 O vacancy) in the cell. What changes is the compound.", "A free film of Hf0.5Zr0.5O2, 6 layers of cations thick, with 4 in each, at its crystal's own lattice, doped with 1 × (2 Y for Hf and 1 O vacancy) in the cell. What changes is the phase and its face.", "A free film of polar orthorhombic (Pca2₁) Hf0.5Zr0.5O2 with (001) faces, 6 layers of cations thick, in a 1×2 cell, at its crystal's own lattice, with 2 × (OH⁻ added on the polarisation's positive face and H⁺ added on its negative one) in the cell, doped with 1 × (a dopant's neutral group) in the cell. What changes is the dopant."], "method": "Plane-wave PAW DFT in VASP 6.6.1, with static nuclei and a 600 eV cutoff, on a neutral periodic film of Zr12Hf10Y2O49H4 with 14 Å of vacuum and a dipole correction. It was cut from the crystal's r²SCAN+rVV10 structure (indexed on a cell of 5.249, 5.038 and 5.061 Å at 90.0°, 90.0° and 90.0°), with a face of 5.038 × 10.498 Å at 90.0°. Hf and Zr fill alternate planes, which cross the film. Energies are on a 2×1 k-mesh that is shifted off Γ. Levels are on a 2×1 one with Γ, which can miss a band's edge, and so are HSE06's energies, as differences from r²SCAN+rVV10's. One-shot HSE06 is HSE06's energy and levels on r²SCAN+rVV10's orbitals, without self-consistency. There is no vibrational energy, substrate or electrode. The cell has 24 cation sites, 4 in each layer, so the dopants aren't dilute. At each depth the learned potential PET-MAD, with an electrostatic term of ours, searched their sites and surroundings, from the undoped film's r²SCAN+rVV10 structure. The dopants stay in the named layers of cations, or for an anion beside them, and anything that only balances their charge may lie about a layer further. The middle is only 2 layers under a face's, so it isn't the bulk. It is both central layers, which dopants may share, so the sign of the vacuum's step there can depend on which the search took. The faces' water and hydroxyls start as in the undoped film. Their protons may move, and their O may be replaced or taken, but they weren't otherwise searched again. A vacancy is the undoped film's site that ends empty, so one at an adsorbed water's or hydroxyl's place means that this has filled the vacancy in the lattice. A dopant may also take a Zr's place, and that Zr then takes a nearby Hf's in its layer. r²SCAN+rVV10 relaxed the lowest few, with every atom free and steps from PET-MAD, and the other functionals' values are single points on the lowest that keeps the phase, or failing that the lowest. For the solution energy the undoped film takes up 2 cations of bixbyite Y2O3 and gives off 2 cations of monoclinic HfO2. By our own mark, a doped film keeps its phase if the bonds of the half of its cations that lie furthest from the dopants are, as vectors, within 0.16 Å of the undoped film's on average.", "known_errors": ["r²SCAN+rVV10's segregation energies, against 4 estimated from annealed surfaces (Y in ZrO2 and Al2O3, Ca in MgO and Mg in Al2O3): 143% off on average (our mark is 50%), and 3 are too large in size; 4 of 4 have the right sign. This missed our marks. Their trends across dopants, and the solution energies, are unchecked.", "The crystals' ionisation energies in HSE06, one-shot or self-consistent, against 9 from photoemission on oxides and GaN: 7% off on average (our mark is 10%), and 3 are too large in size; the changes between them are 71% off (mark 50%), and 24 of 27 go the right way. This missed our marks.", "A search with twice the effort, from another seed, found a lower form, by over 0.05 eV a cell, in 3 of 35 of the dopants' depths that keep their phase. The largest gain was 1.05 eV a cell, or 70% of their mean solution energy.", "With hydrogen on the faces, the levels depend on which of several nearly tied arrangements is lowest. In 33 of our first 94 watered films with several forms, those within 0.1 eV of each other differed by over 0.5 eV in the vacuum's step, and by up to 1.9 eV, or 30% of an ionisation energy.", "In PBEsol, Quantum ESPRESSO's energies for each area differ from VASP's by 1.1% on average, in 82 of our bare films.", "On average over the 306 of our bare Hf0.5Zr0.5O2 films that had both, one-shot HSE06 differs from self-consistent HSE06 by 0.2% in the energy for each area, +0.05 eV (+0.6%) in the ionisation energy and +0.13 eV (+2.4%) in the gap.", "A dopant's own empty level may be further off. One-shot gaps are wider than self-consistent ones by 10% in TiO2, 32% in CeO2, and within 5% of them in our other compounds that had both.", "A doped film often has several nearly tied forms, and which is lowest can change the vacuum's step by 1 eV, or as much as its whole size."], "doubts": ["Some of these results are doubtful; see the notes after them."], "thickness_at_the_crystal's_density_nm": 1.52, "the_polarisation's_positive_face": "bottom", "segregation_energy_eV_per_Y": {"about": "The film's energy with the dopants there, over that with them in its middle.", "in the top layer": {"r²SCAN+rVV10": -0.358, "r²SCAN": -0.287, "PBEsol": -0.275, "LDA": -0.356, "one-shot HSE06": -0.259, "methods_agree_on_the_sign": "yes"}, "in the bottom layer": {"r²SCAN+rVV10": -0.253, "r²SCAN": -0.21, "PBEsol": -0.149, "LDA": -0.159, "one-shot HSE06": -0.155, "methods_agree_on_the_sign": "yes"}}, "about_the_edges": "Against the vacuum beside each face. The film's own edges are its last filled and first empty levels, wherever in the film they lie.", "the_undoped_film's_own_edges_eV": {"r²SCAN+rVV10": {"top": {"ionisation_energy": 5.89, "electron_affinity": 1.69}, "bottom": {"ionisation_energy": 6.86, "electron_affinity": 2.65}, "gap": 4.21}, "one-shot HSE06": {"top": {"ionisation_energy": 6.64, "electron_affinity": 1.31}, "bottom": {"ionisation_energy": 7.61, "electron_affinity": 2.27}, "gap": 5.33}}, "about_the_sites": "Coordinations are Hoppe's effective ones, with their weighted bond lengths, and charges are Bader's. A vacancy's place is the undoped film's O site that is left over when the others are paired with the doped film's anions. Those often move so that two or more sites share the vacancy, and another of them, a few Å away, could then as well have been given.", "with_the_dopants": {"in the top layer": {"search": "PET-MAD relaxed 1371 starts, of which 0 left the phase, and r²SCAN+rVV10 relaxed 5. Of PET-MAD's starts, 19 came from the forms that like dopants or hosts take. The others ended +0.01, +0.10, +0.13 and +0.14 eV from this one.", "r²SCAN+rVV10_change_in_the_bonds_far_from_them_A": 0.01, "that_change_in_each_layer_from_the_top_A": [0.47, 0.32, 0.07, 0.02, 0.01, 0.0], "solution_energy_eV_per_Y": {"r²SCAN+rVV10": -0.396, "r²SCAN": -0.353, "PBEsol": -0.388, "LDA": -0.477, "one-shot HSE06": -0.371, "methods_agree_on_the_sign": "yes"}, "change_from_the_undoped_film_in_the_top's_vacuum_over_the_bottom's_eV": {"r²SCAN+rVV10": 0.77, "r²SCAN": 0.77, "PBEsol": 0.75, "LDA": 0.78}, "the_film's_own_edges_eV": {"r²SCAN+rVV10": {"top": {"ionisation_energy": 6.55, "electron_affinity": 2.46}, "bottom": {"ionisation_energy": 6.74, "electron_affinity": 2.65}, "gap": 4.1}, "one-shot HSE06": {"top": {"ionisation_energy": 7.32, "electron_affinity": 2.01}, "bottom": {"ionisation_energy": 7.51, "electron_affinity": 2.2}, "gap": 5.32}}, "r²SCAN+rVV10_sites": [{"what": "Y", "depth_under_the_top_layer_A": -0.08, "coordination": 5.9, "bond_A": 2.268, "bader_charge_e": 2.26}, {"what": "Y", "depth_under_the_top_layer_A": -0.12, "distances_to_those_before_A": [3.46], "coordination": 4.9, "bond_A": 2.224, "bader_charge_e": 2.21}, {"what": "O vacancy", "depth_under_the_top_layer_A": 1.28, "distances_to_those_before_A": [4.24, 2.23]}]}, "in the middle": {"search": "PET-MAD relaxed 918 starts, of which 210 left the phase, and r²SCAN+rVV10 relaxed 8. Of PET-MAD's starts, 16 came from the forms that like dopants or hosts take. The others ended +0.00, +0.04 (out of the phase), +0.14, +0.24, +0.43, +0.57 and +0.59 eV from this one.", "r²SCAN+rVV10_change_in_the_bonds_far_from_them_A": 0.14, "that_change_in_each_layer_from_the_top_A": [0.48, 0.5, 0.34, 0.17, 0.05, 0.03], "solution_energy_eV_per_Y": {"r²SCAN+rVV10": -0.039, "r²SCAN": -0.066, "PBEsol": -0.112, "LDA": -0.121, "one-shot HSE06": -0.112, "methods_agree_on_the_sign": "yes"}, "change_from_the_undoped_film_in_the_top's_vacuum_over_the_bottom's_eV": {"r²SCAN+rVV10": 1.19, "r²SCAN": 1.19, "PBEsol": 1.13, "LDA": 1.15}, "the_film's_own_edges_eV": {"r²SCAN+rVV10": {"top": {"ionisation_energy": 7.04, "electron_affinity": 2.89}, "bottom": {"ionisation_energy": 6.81, "electron_affinity": 2.65}, "gap": 4.16}, "one-shot HSE06": {"top": {"ionisation_energy": 7.8, "electron_affinity": 2.44}, "bottom": {"ionisation_energy": 7.57, "electron_affinity": 2.2}, "gap": 5.37}}, "r²SCAN+rVV10_sites": [{"what": "Y", "depth_under_the_top_layer_A": 5.0, "coordination": 5.7, "bond_A": 2.244, "bader_charge_e": 2.23}, {"what": "Y", "depth_under_the_top_layer_A": 5.12, "distances_to_those_before_A": [3.45], "coordination": 5.9, "bond_A": 2.247, "bader_charge_e": 2.22}, {"what": "O vacancy", "depth_under_the_top_layer_A": 3.42, "distances_to_those_before_A": [1.92, 3.22]}]}, "in the bottom layer": {"search": "PET-MAD relaxed 1418 starts, of which 1 left the phase, and r²SCAN+rVV10 relaxed 5. Of PET-MAD's starts, 18 came from the forms that like dopants or hosts take. The others ended +0.01, +0.03, +0.13 and +0.13 eV from this one.", "r²SCAN+rVV10_change_in_the_bonds_far_from_them_A": 0.01, "that_change_in_each_layer_from_the_top_A": [0.0, 0.01, 0.02, 0.06, 0.21, 0.52], "solution_energy_eV_per_Y": {"r²SCAN+rVV10": -0.292, "r²SCAN": -0.276, "PBEsol": -0.261, "LDA": -0.279, "one-shot HSE06": -0.267, "methods_agree_on_the_sign": "yes"}, "change_from_the_undoped_film_in_the_top's_vacuum_over_the_bottom's_eV": {"r²SCAN+rVV10": -0.13, "r²SCAN": -0.13, "PBEsol": -0.09, "LDA": -0.07}, "the_film's_own_edges_eV": {"r²SCAN+rVV10": {"top": {"ionisation_energy": 5.53, "electron_affinity": 1.68}, "bottom": {"ionisation_energy": 6.62, "electron_affinity": 2.77}, "gap": 3.85}, "one-shot HSE06": {"top": {"ionisation_energy": 6.3, "electron_affinity": 1.32}, "bottom": {"ionisation_energy": 7.38, "electron_affinity": 2.41}, "gap": 4.98}}, "r²SCAN+rVV10_sites": [{"what": "Y", "depth_under_the_top_layer_A": 12.52, "coordination": 5.7, "bond_A": 2.267, "bader_charge_e": 2.24}, {"what": "Y", "depth_under_the_top_layer_A": 12.74, "distances_to_those_before_A": [3.68], "coordination": 5.9, "bond_A": 2.311, "bader_charge_e": 2.27}, {"what": "O vacancy", "depth_under_the_top_layer_A": 12.69, "distances_to_those_before_A": [3.2, 1.91]}]}}, "r²SCAN+rVV10_structure_with_the_dopants_in_the_top_layer": {"cell_A": [[5.038, 0.0, 0.0], [-0.003, 10.498, 0.0], [0.0, 0.0, 30.6]], "fractional_positions": {"H": "0.5223 0.9240 0.7705; 0.2855 0.5376 0.7478; 0.6717 0.4563 0.2420; 0.2831 0.1798 0.2295", "O": "0.4213 0.6043 0.7469; 0.5623 0.8885 0.7423; 0.4821 0.1537 0.7340; 0.0864 0.4133 0.7158; 0.8959 0.6764 0.6773; 0.0491 0.9406 0.6764; 0.9046 0.1838 0.6731; 0.5067 0.3645 0.6564; 0.5292 0.8704 0.6555; 0.4247 0.6127 0.6539; 0.4410 0.1137 0.6511; 0.0731 0.3152 0.5960; 0.9226 0.5593 0.5931; 0.0599 0.8097 0.5921; 0.9148 0.0627 0.5907; 0.5255 0.8804 0.5724; 0.5425 0.3798 0.5719; 0.4601 0.6282 0.5712; 0.4462 0.1280 0.5712; 0.0760 0.4363 0.5118; 0.9099 0.1838 0.5111; 0.9196 0.6822 0.5092; 0.0643 0.9332 0.5089; 0.5372 0.3671 0.4903; 0.4476 0.1140 0.4895; 0.4551 0.6166 0.4889; 0.5358 0.8670 0.4887; 0.0755 0.3107 0.4323; 0.0860 0.8070 0.4282; 0.9141 0.0589 0.4281; 0.9121 0.5581 0.4280; 0.5286 0.3810 0.4084; 0.4453 0.1250 0.4079; 0.4512 0.6280 0.4052; 0.5457 0.8791 0.4044; 0.8816 0.1986 0.3539; 0.0752 0.9352 0.3506; 0.9167 0.6864 0.3491; 0.0639 0.4409 0.3490; 0.4189 0.1242 0.3270; 0.5195 0.3680 0.3266; 0.5357 0.8748 0.3190; 0.4553 0.6179 0.3182; 0.8567 0.0556 0.2837; 0.0438 0.3050 0.2715; 0.1083 0.8204 0.2668; 0.9168 0.5705 0.2639; 0.5193 0.3981 0.2434; 0.4073 0.1189 0.2417", "Y": "0.7067 0.5086 0.7019; 0.2662 0.7608 0.7007", "Zr": "0.2530 0.2515 0.6952; 0.6897 0.0201 0.6943; 0.7251 0.7284 0.6172; 0.7211 0.2304 0.6123; 0.2585 0.2612 0.5307; 0.2617 0.7661 0.5303; 0.7229 0.2284 0.4485; 0.7350 0.7319 0.4475; 0.2450 0.2641 0.3694; 0.2837 0.7674 0.3644; 0.7922 0.7342 0.2899; 0.6891 0.2324 0.2839", "Hf": "0.2461 0.9764 0.6141; 0.2807 0.4869 0.6097; 0.7183 0.0125 0.5311; 0.7290 0.5151 0.5304; 0.2590 0.4829 0.4499; 0.2598 0.9793 0.4476; 0.7062 0.5108 0.3665; 0.7212 0.0217 0.3637; 0.2202 0.9938 0.2876; 0.2225 0.4674 0.2865"}}, "notes_on_the_results": {"doubts": ["With the host's own atoms put back, the film with the dopants in the bottom layer relaxes in PET-MAD to 0.53 eV over the undoped film, so its values probably include a lasting rearrangement of the host or its protons.", "With the dopants in the middle, the bonds of a face's layer change by 0.48 Å, though the film passes our mark, so the values that count from it include that rearrangement."]}, "run_times": ["a crystal's r²SCAN+rVV10 relaxation in VASP, with steps from PET-MAD, 2 runs (12 atoms): 219 to 473 s each on 16 vCPUs (AMD EPYC).", "a search of the faces with the learned potential PET-MAD, 4 runs (36 to 78 atoms): 232 to 714 s each on 16 vCPUs (AMD EPYC).", "a film's r²SCAN+rVV10 relaxation in VASP, with steps from PET-MAD, 23 runs (77 to 78 atoms): 599 to 2,285 s each on 16 vCPUs (AMD EPYC, Intel Xeon).", "a search of the dopants' sites with the learned potential PET-MAD, 16 runs (77 atoms): 269 to 728 s each on 32 vCPUs (AMD EPYC, Intel Xeon).", "a search of the dopants' sites with the learned potential PET-MAD, 11 runs (77 atoms): 34 to 133 s each on 8 vCPUs (AMD EPYC, Intel Xeon).", "a film's single points in VASP, in r²SCAN+rVV10, r²SCAN, PBEsol and the LDA, with Bader's charges by critic2, 4 runs (77 to 78 atoms): 1,834 to 2,620 s each on 16 vCPUs (AMD EPYC, Intel Xeon).", "a film's r²SCAN+rVV10 single point in VASP, as a triplet, 4 runs (77 to 78 atoms): 2,677 to 9,608 s each on 16 vCPUs (AMD EPYC, Intel Xeon).", "a film's one-shot HSE06 single point in VASP, after one in r²SCAN+rVV10, 4 runs (77 to 78 atoms): 653 to 1,683 s each on 32 vCPUs (AMD EPYC, Intel Xeon).", "a crystal's single points in VASP, in r²SCAN+rVV10, r²SCAN, PBEsol and the LDA, with Bader's charges by critic2 (24 atoms): 470 s on 8 vCPUs (AMD EPYC).", "a crystal's one-shot HSE06 single point in VASP, after one in r²SCAN+rVV10, 2 runs (24 to 40 atoms): 182 to 751 s each on 16 vCPUs (AMD EPYC).", "a crystal's r²SCAN+rVV10 relaxation in VASP, with steps from PET-MAD (40 atoms): 1,171 s on 32 vCPUs (AMD EPYC).", "a crystal's single points in VASP, in r²SCAN+rVV10, r²SCAN, PBEsol and the LDA, with Bader's charges by critic2 (40 atoms): 1,337 s on 32 vCPUs (AMD EPYC).", "a crystal's single points in VASP, in r²SCAN+rVV10, r²SCAN, PBEsol and the LDA, with Bader's charges by critic2 (12 atoms): 176 s on 16 vCPUs (AMD EPYC).", "a crystal's one-shot HSE06 single point in VASP, after one in r²SCAN+rVV10 (12 atoms): 135 s on 8 vCPUs (AMD EPYC)."]}